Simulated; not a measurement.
{"formula": "Te", "space_group": "R-3", "property": "self-trapping of a carrier as a small polaron", "of": {"carrier": "hole"}, "method": {"name": "r²SCAN+rVV10 supercell at one k-point, searched from several distortions in PBEsol, with the carrier's self-interaction avoided by taking its energy from an orbital of the distorted, neutral cell and its forces from a run with a twentieth of it", "program": "VASP 6.6.1, with our DFT code for the permittivities", "known_error": "In 34 cases in oxides and halides, of which only three were free holes, it agreed with measurement on whether a carrier traps itself."}, "notes": ["The values leave out spin–orbit coupling.", "The remaining notes are on the crystal's structure and ground state.", "Without spin–orbit coupling, a narrow gap in r²SCAN+rVV10 of a compound of Sb, Te, Hg or Tl can be too wide as well as too narrow."], "structure": {"cell": {"a": 12.228, "c": 4.813}, "sites": [["Te", "18f", 0.0377, 0.2191, 0.1476]], "relaxed_in": "r²SCAN+rVV10", "starting_structure": "a calculated one from the Alexandria database"}, "values": {"trapping_energy_eV": 0.0}, "ground_state": {"method": "r²SCAN+rVV10", "program": "our DFT code", "energy_above_hull_meV_per_atom": 27, "magnetic_order": "none"}, "notes_on_the_results": {"notes": ["The supercell has 48 atoms, and its images lie 12.2 Å apart. In that cell, at one mean-value k-point, away from Γ, VASP relaxed three starting distortions with PBEsol, in which none bound the hole, and then the likeliest of them with r²SCAN+rVV10. In r²SCAN+rVV10, at that k-point, the undistorted cell's highest filled orbital is 100% on Te, counting only what lies within spheres about the atoms.", "No self-trapped hole was found. From the likeliest starting structure it spread too far to count as localised in both functionals, even when the forces that it exerts on the atoms were artificially increased. So the trapping energy is given as 0. A large polaron, wider than the cell, isn't ruled out.", "The remaining notes are on the crystal's structure and ground state.", "The crystal lies 27 meV per atom above another structure of this formula, a measured one (COD 9008580) in space group P3_221, whose strongest bonds, judged by their lengths, form chains."]}, "run_times": {"this_property": ["Our DFT code, r²SCAN single point, 2 runs (6 atoms): 6 s (54 k-points) and 9 s (200 k-points) on 4 vCPUs (AMD EPYC).", "Our DFT code, r²SCAN single point with band energies, 6 runs (6 atoms, 112 k-points): from 7 s (bands at 23 k-points) to 18 s (bands at 135 k-points) on 4 vCPUs (AMD EPYC), summing to 63 s.", "Our DFT code, r²SCAN DFPT Γ-point phonons, permittivity and Born charges with their ground state (6 atoms, 200 k-points, 2,048-point k-mesh for the density and further k-points of its own for the field's response): 2.1 min on 16 vCPUs (AMD EPYC)."]}}